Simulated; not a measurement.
{"formula": "Sc3ZrIn4", "space_group": "Pmma", "property": "altermagnetism and spin splitting", "method": {"name": "r²SCAN", "program": "dft", "known_error": "Its classing of a given order agreed with a second analysis for all 137 antiferromagnets in our tests, so it is as sure as the calculated order and structure."}, "notes": ["The remaining notes are on the crystal's structure and ground state.", "r²SCAN can give a metal moments that are too large, or that the real one lacks, and can choose the wrong order."], "caution": "The crystal's structure or ground state is in some doubt; see the notes after the results.", "values": {"is_altermagnet": false, "largest_spin_moment_within_a_sphere_μB": 0.64, "best_other_order_less_best_altermagnet_meV_per_magnetic_atom": -17}, "structure": {"cell": {"a": 10.276, "b": 6.425, "c": 5.392}, "sites": [["Sc", "2a", 0, 0, 0], ["Sc", "2e", 0.25, 0, 0.3467], ["Sc", "2f", 0.25, 0.5, 0.3503], ["Zr", "2b", 0, 0.5, 0], ["In", "4h", 0, 0.2491, 0.5], ["In", "4k", 0.25, 0.2488, 0.8521]], "relaxed_in": "r²SCAN", "starting_structure": "a calculated one from the Alexandria database"}, "ground_state": {"method": "r²SCAN", "program": "dft", "energy_above_hull_meV_per_atom": 37, "magnetic_order": "antiferromagnetic", "kind_of_order_is_decided_in_this_method": false}, "notes_on_the_results": {"notes": ["In the calculated order, spins are parallel out to 3.21 Å, and opposed in all of the Sc3–Zr pairs at 4.34 Å and in all of the Sc1–Sc2 pairs at 4.36 Å. An element's sites are numbered as they come in the structure. The real crystal's pattern can be another.", "It isn't an altermagnet, since a translation takes one spin's atoms to the other's, which makes the two spins' bands the same at every k-point. Of the orders that were searched, the best altermagnet lies 17 meV per Sc or Zr atom higher. That compares the best order of each sort on the structure and k-points of the search's rougher runs, and so leaves out what each gains by relaxing.", "The remaining notes are on the crystal's structure and ground state.", "The magnetic order is undecided, since the lowest states are too close to rank with confidence."]}}